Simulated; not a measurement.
{"formula": "NaNdGa4S8", "space_group": "Fddd", "property": "relaxed structure and formation energy", "method": {"name": "r²SCAN", "program": "our DFT code", "known_error": "On compounds of trivalent lanthanides with 4f in the core in our tests, it missed measured volumes by 1.5% and five formation enthalpies by 0.1 eV per atom on average. Its competing phases and elements may have used any of our builds. Put on one zero, their energies agreed within 0.13 meV per atom in nine of ten, but about one magnetic run in fifty ended in another state."}, "notes": ["A learned potential took the relaxation's first steps, and DFT finished it. No distortion of lower symmetry was looked for, except any that an order of spins or orbitals brings, so the crystal may be unstable against one.", "The hull is built from a list of measured and predicted phases of these elements, in the same method. Most of those were relaxed by a learned potential and then loosely by DFT, which in a few left the potential's cell as it was.", "A label such as Nd1 counts that element's sites, in the structure's order.", "The formation energy is relative to bcc Na, double hcp Nd, α-Ga and orthorhombic S₈.", "Our list of phases has no other structure of this formula, so none was compared.", "Nd is calculated as trivalent, with its 4f electrons held in the core, so their moment and levels are left out. Its PAW file is pslibrary's, regenerated with an added f projector that was set by agreement with VASP.", "Holding 4f in the core leaves false steps in formation energy from one lanthanide to the next. The energy above the hull mostly cancels these steps. A frozen 4f shell overstates the lanthanides' contraction. In our r²SCAN tests against measured cells, insulators' volumes were typically 2% too large with Pr or Nd and 1 to 2% too small with Dy to Tm, against 0.5% too large with Y, La or Lu.", "The gap in r²SCAN is usually too narrow, but the 4f levels that are left out, above all Pr's and Tb's, can really lie inside a wide gap, and make the real one narrower still."], "structure": {"origin_choice": 2, "cell": {"a": 12.186, "b": 20.318, "c": 20.252}, "sites": [["Na", "16f", 0.125, 0.3716, 0.125], ["Nd", "8a", 0.125, 0.125, 0.125], ["Nd", "8b", 0.125, 0.125, 0.625], ["Ga", "32h", 0.086, 0.2505, 0.3046], ["Ga", "32h", 0.1245, 0.2526, 0.7611], ["S", "32h", 0.0025, 0.2539, 0.4062], ["S", "32h", 0.0039, 0.0846, 0.0022], ["S", "32h", 0.0053, 0.0842, 0.5027], ["S", "32h", 0.0154, -0.0001, 0.669]], "relaxed_in": "r²SCAN", "before_relaxation": {"source": "a measured one from the Crystallography Open Database", "space_group": "Fddd", "origin_choice": 2, "cell": {"a": 12.142, "b": 20.122, "c": 20.143}, "sites": [["Na", "16f", 0.125, 0.3715, 0.125], ["Nd", "8a", 0.125, 0.125, 0.125], ["Nd", "8b", 0.125, 0.125, 0.625], ["Ga", "32h", 0.086, 0.2504, 0.3048], ["Ga", "32h", 0.1246, 0.2527, 0.7608], ["S", "32h", 0.0014, 0.2541, 0.4067], ["S", "32h", 0.0037, 0.0857, 0.0023], ["S", "32h", 0.0054, 0.085, 0.5026], ["S", "32h", 0.0156, 0, 0.6679]]}}, "values": {"formation_energy_eV_per_atom": -1.22, "energy_above_hull_meV_per_atom": 0, "band_gap_eV": 2.43, "gap_is_direct": true, "least_direct_gap_eV": 2.43, "density_g_per_cm3": 3.72, "volume_Å3_per_atom": 22.38, "magnetic_order_without_4f_moments": "none", "dimensions_of_bonding": 3, "is_polar": false, "nearest_neighbours_Å": {"Ga–S": 2.25, "Nd–S": 2.98, "Na–S": 3.05}, "neighbours": {"Na": "8 S at 3.05 to 3.16 Å", "Nd1 and Nd2": "8 S at 2.98 to 3.01 Å", "Ga1 and Ga2": "4 S at 2.25 to 2.30 Å [GaS₄, with angles of 96 to 125°]", "S1 and S4": "2 Ga at 2.25 to 2.30 Å (112° apart), 1 Nd at 2.98 to 3.01 Å and 1 Na at 3.05 to 3.06 Å", "S2 and S3": "2 Ga at 2.29 to 2.30 Å (83 to 84° apart), 1 Nd at 2.99 to 3.01 Å and 1 Na at 3.11 to 3.16 Å"}, "shortest_distances_of_other_pairs_Å": {"Ga–Ga": 3.05, "Na–Ga": 3.76, "Nd–Ga": 3.78}, "lowest_mixture_of_other_formulas": [{"formula": "NaGa3S5", "space_group": "R32", "share_of_atoms": 0.643, "formation_energy_eV_per_atom": -0.973, "structure_is_by_analogy": true}, {"formula": "Nd3GaS6", "space_group": "Cmc2_1", "share_of_atoms": 0.238, "formation_energy_eV_per_atom": -2.013, "structure_is_by_analogy": true}, {"formula": "Ga2S3", "space_group": "Cc", "share_of_atoms": 0.119, "formation_energy_eV_per_atom": -0.813, "structure_is_from": "the Materials Project"}], "energy_above_that_mixture_meV_per_atom": -18}, "measured": ["Measured at an unlisted temperature: a = 12.142 Å, b = 20.122 Å and c = 20.143 Å (Ibanez et al., Journal of Solid State Chemistry, 1988; COD 1008350). The relaxed volume is 1.9% larger. In the measured cell, the relaxed fractional coordinates put every atom within 0.03 Å of its measured place.", "Measured: volume 21.97 Å³/atom (diffraction)."], "notes_on_the_results": {"notes": ["Through its 8 S, Na shares edges with 2 Nd and 4 Ga, and corners with 4 Nd and 8 Ga. Through its 8 S, each Nd shares edges with 2 Na and 4 Ga, and corners with 4 Na and 8 Ga. Through its 4 S, each Ga shares edges with 1 Na, 1 Nd and 1 Ga, and corners with 2 Na, 2 Nd and 2 Ga (Ga–S–Ga 112°).", "The relaxed crystal is itself among the listed phases, one from the Materials Project, and the Materials Project or the COD lists a sample in its space group.", "No moments survive from a start with parallel spins.", "The band gap is direct, at Γ."]}, "run_times": {"relaxation_and_ground_state": ["The learned potential PET-OMat, first guess at the structure, which DFT may not use (56 atoms): 10 s on 4 vCPUs (Intel Xeon).", "Our DFT code, r²SCAN single point, 2 runs (56 atoms): 20 s (2×2×2 k-mesh, spin-polarised) and 27 s (32 k-points) on 16 vCPUs (AMD EPYC).", "Our DFT code, r²SCAN relaxation (56 atoms, 2×2×2 k-mesh, 6 steps): 25 s on 16 vCPUs (AMD EPYC).", "Our DFT code, r²SCAN single point with band energies, 3 runs (56 atoms, 2×2×2 k-mesh): from 17 s (bands at 8 k-points) to 40 s (bands at 35 k-points) on 16 vCPUs (AMD EPYC), summing to 80 s.", "Together these used 41 vCPU-minutes."]}}